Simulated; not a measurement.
{"formula": "Ag3Au4Al", "space_group": "P4/mmm", "property": "Mössbauer parameters", "of": {"nucleus": "197Au"}, "method": {"name": "r²SCAN", "program": "dft", "known_error": "Those of linear gold(I) were 11 to 38% too small, and those of square-planar gold(III) up to 1.9 mm/s off, most of all where the measured one is near zero."}, "notes": ["Spin–orbit coupling is left out, which can move the gradients at and beside Au. In our tests it moved some heavy elements' by next to nothing, and Bi's in Bi₂Se₃ by over half."], "caution": "Some of these results are doubtful; see the notes after them.", "values": {"sites": {"Au1": {"isomer_shift_mm_per_s": null, "quadrupole_splitting_mm_per_s": 0.45, "Vzz_1e21_V_per_m2": 4.23, "asymmetry": 0, "Vzz_axis": "along c"}, "Au2": {"isomer_shift_mm_per_s": null, "quadrupole_splitting_mm_per_s": 0.59, "Vzz_1e21_V_per_m2": 5.58, "asymmetry": 0, "Vzz_axis": "along c"}}}, "structure": {"cell": {"a": 2.971, "c": 15.455}, "sites": [["Ag", "1a", 0, 0, 0], ["Ag", "2g", 0, 0, 0.2575], ["Au", "2h", 0.5, 0.5, 0.1288], ["Au", "2h", 0.5, 0.5, 0.392], ["Al", "1b", 0, 0, 0.5]], "relaxed_in": "r²SCAN", "starting_structure": "a calculated one from the Alexandria database"}, "ground_state": {"method": "r²SCAN", "program": "dft", "energy_above_hull_meV_per_atom": 16, "magnetic_order": "none"}, "notes_on_the_results": {"notes": ["The parameters are for atoms at rest. Velocities are for the γ ray of 77.3 keV. The splitting has the sign of eQVzz, for the ground level's tabulated quadrupole moment Q of +547 mb (Stone, IAEA, INDC(NDS)-0833, 2021). A site's number counts its element's sites in the structure's order.", "At Au1 the isomer shift comes out as +0.63 mm/s.", "At Au1, a coarser mesh of k-points changes the quadrupole splitting by 0.03 mm/s.", "At Au2 the isomer shift comes out as +2.32 mm/s.", "At Au2, a coarser mesh of k-points changes the quadrupole splitting by 0.03 mm/s.", "By Löwdin's projections in the DFT code, Au1's d orbitals hold 9.80 electrons, and dxy + dx²−y² − (dxz + dyz)/2 − dz² is −0.01, with z along the axis of Vzz; Au2's d orbitals hold 9.67 electrons, and dxy + dx²−y² − (dxz + dyz)/2 − dz² is −0.01, with z along the axis of Vzz. These counts move charge from anions to cations, so they compare only between sites with like neighbours, and to about 0.03 electron. A positive imbalance makes Vzz more positive, but uneven p orbitals, which aren't counted, often outweigh it.", "The isomer shift is against a source in Pt, from the density at the nucleus by a straight line that is fitted to the measured shifts of 12 sites. It misses those by nearly a fifth of their range, so the shift isn't given as a value."]}, "run_times": {"this_property": ["r²SCAN single point with electric field gradients (8 atoms, 2,904 k-points): 94 s on 4 vCPUs (Intel Xeon).", "r²SCAN single point with electric field gradients on a coarser k-mesh as a check (8 atoms, 1,350 k-points): 60 s on 4 vCPUs (Intel Xeon).", "r²SCAN single point (8 atoms, 676 k-points): 21 s on 4 vCPUs (AMD EPYC).", "Together these used 12 vCPU-minutes."]}}